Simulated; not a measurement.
{"material": "amorphous Ge₂₈Sb₁₉Te₂₈Se₂₅", "nominal_atomic_percent": {"Ge": 28.0, "Sb": 19.0, "Se": 25.0, "Te": 28.0}, "how_its_cells_were_made": "A learned potential (a NEP) cooled 6 melts of about 100 atoms (starting temperature 1200 K) at 0.7 K/ps, under 0.3 GPa, and another, PET-MAD, annealed them. VASP, in r²SCAN+rVV10 without spin, then relaxed each glass's atoms and volume at 0 K. The melts were cooled under a load, which was chosen to bring six trial glasses near their measured densities. So fast a quench leaves more disorder than a real glass has, and the composition may really crystallise or unmix.", "cell": "Number 5 of 6. One cell's values scatter about the glass's.", "atoms_in_the_cell": {"Ge": 27, "Sb": 18, "Se": 24, "Te": 27}, "structure": {"method": "A learned potential's quench, last relaxed in r²SCAN+rVV10 by our DFT code.", "cubic_cell_side_angstrom": 14.283, "positions_angstrom": {"Ge": [[3.82, 7.24, 9.5], [11.85, 1.2, 6.3], [3.43, 11.95, 7.46], [1.09, 13.64, 5.41], [3.95, 13.13, 3.06], [5.4, 12.96, 12.54], [0.39, 2.12, 11.6], [11.48, 8.59, 2.5], [1.01, 0.72, 3.3], [13.65, 9.76, 2.76], [5.03, 9.99, 7.54], [9.39, 2.58, 3.87], [4.4, 1.14, 7.35], [11.81, 6.71, 0.86], [11.37, 2.53, 13.38], [11.17, 12.32, 1.33], [5.76, 7.06, 1.23], [12.27, 12.44, 12.12], [3.94, 4.09, 12.53], [13.35, 0.82, 10.03], [6.07, 10.66, 1.56], [9.09, 3.94, 1.69], [8.9, 9.11, 7.37], [11.96, 6.41, 11.13], [13.66, 6.78, 4.7], [6.85, 13.11, 9.12], [14.28, 12.79, 9.23]], "Sb": [[6.17, 4.79, 6.96], [4.26, 10.95, 13.95], [11.35, 6.2, 8.39], [12.09, 9.01, 8.72], [1.17, 0.94, 13.86], [0.61, 5.06, 2.6], [11.13, 9.77, 6.03], [7.71, 5.82, 11.21], [7.55, 1.71, 12.61], [8.32, 13.62, 5.37], [8.2, 9.46, 0.37], [8.19, 2.69, 7.64], [6.73, 7.86, 4.82], [2.71, 10.39, 10.87], [4.67, 4.66, 2.3], [0.85, 3.17, 7.38], [0.19, 6.87, 0.31], [1.15, 6.02, 10.65]], "Se": [[12.83, 2.72, 8.61], [7.63, 13.0, 11.72], [6.27, 12.65, 2.85], [2.0, 0.5, 7.49], [8.09, 7.36, 1.92], [2.78, 12.56, 1.05], [9.34, 1.63, 0.37], [9.93, 10.4, 2.57], [2.87, 5.94, 3.67], [3.5, 1.1, 3.6], [7.31, 1.74, 4.84], [6.66, 5.32, 4.06], [11.15, 7.41, 4.63], [4.12, 3.24, 6.31], [11.24, 10.89, 13.51], [12.06, 11.84, 9.83], [5.46, 13.55, 6.39], [11.49, 4.65, 2.03], [8.38, 6.85, 6.9], [7.16, 10.56, 6.58], [0.26, 9.02, 4.88], [6.11, 8.16, 13.38], [13.35, 12.07, 2.62], [0.88, 9.24, 1.02]], "Te": [[4.3, 7.7, 6.49], [9.41, 9.3, 9.89], [3.23, 6.81, 12.4], [9.37, 13.76, 7.98], [2.65, 11.52, 4.8], [13.23, 12.8, 6.58], [10.69, 0.25, 3.87], [9.34, 3.78, 10.16], [10.2, 6.9, 13.07], [1.58, 9.88, 8.39], [12.94, 1.18, 0.8], [3.62, 13.12, 10.56], [11.1, 0.54, 11.5], [10.4, 3.84, 5.96], [14.07, 6.12, 7.31], [13.57, 4.52, 12.3], [5.9, 1.42, 9.5], [5.18, 0.92, 13.92], [13.76, 8.28, 11.54], [0.52, 12.63, 12.44], [2.41, 3.02, 10.26], [4.57, 8.89, 2.82], [5.46, 9.36, 10.1], [6.71, 4.4, 13.48], [5.39, 5.02, 9.73], [13.83, 2.53, 4.78], [2.32, 3.72, 0.46]]}}, "density": {"method": "The volume that VASP's r²SCAN+rVV10 gave after the learned potential's quench.", "known_error": "It was about 4% under the measured density in 32 chalcogenide glasses and films.", "g_per_cm3": 5.41}, "thermal_conductivity": {"method": "Calculated by the harmonic theory of Allen and Feldman, in r²SCAN+rVV10 without spin, by our plane-wave PAW DFT code. That relaxed the cell's atoms again at its volume, to 0.003 eV/Å, and found its force constants by perturbation theory, at 300 eV and Γ. They were interpolated to 4×4×4 wavevectors. The long-ranged forces of the Born charges are left out in this cell, where the filled and empty levels at that k-point, which may be a defect's, lie within 0.5 eV, and the levels there are smeared by 0.05 eV. A mode's diffusivity sums its couplings to the others by the heat flux, and we gave that sum's delta function a Gaussian's standard deviation of 0.34 meV, which is four spacings of the lower half of the modes. The modes have Bose–Einstein statistics, and the structure is frozen at every temperature. Anharmonicity, the long free paths of sound waves, any electrons' heat and a film's interfaces are left out.", "known_error": "It usually reads low, and it failed its check on changes. For about 35 chalcogenide glasses and films at room temperature, it gave a median of about 0.75 of the measured value, and 0.6 to 1.15 for eight in ten. Most bulk selenides read about 0.7, as did Ge₂Sb₂Te₅, the best-measured film, while one laboratory's films and two Te-rich glasses mostly read high. It followed the changes among bulk Ge–Ga–Se glasses, but among like tellurides it did worse than assuming none. Other temperatures are unchecked, and many such glasses soften or crystallise below 600 K.", "at_300_k_w_per_m_k": 0.165, "along_x_y_and_z_at_300_k_w_per_m_k": [0.156, 0.153, 0.186], "by_temperature_w_per_m_k": {"100 K": 0.153, "150 K": 0.16, "200 K": 0.163, "250 K": 0.164, "300 K": 0.165, "400 K": 0.166, "500 K": 0.166, "600 K": 0.166}}, "run_times": ["r²SCAN+rVV10 relaxation, perturbation theory and Allen–Feldman sums in our DFT code (96 atoms): 969 s on 16 vCPUs (AMD EPYC)."]}